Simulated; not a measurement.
{"material": "amorphous Fe₆₃P₁₈Si₁₄B₅", "nominal_atomic_percent": {"B": 5.0, "Fe": 63.0, "P": 18.0, "Si": 14.0}, "how_its_cells_were_made": "The learned potential PET-OMat-S 1.0 cooled 4 melts of about 100 atoms (starting temperature 2300 to 2500 K) at 63 to 67 K/ps, with its pressure corrected to DFT's, to 45% of their starting temperature, and then to 300 K in a few ps. VASP, in r²SCAN at one k-point, with collinear spin from a ferromagnetic start, then relaxed each glass's atoms and volume at 0 K. So fast a quench leaves more disorder than a real glass has, and the composition may really crystallise or unmix.", "cell": "Number 3 of 3. One cell's values scatter about the glass's.", "atoms_in_the_cell": {"B": 5, "Fe": 64, "P": 19, "Si": 14}, "structure": {"method": "A learned potential's quench, relaxed in r²SCAN by VASP.", "cubic_cell_side_angstrom": 10.571, "positions_angstrom": {"B": [[5.33, 0.23, 2.12], [5.21, 8.07, 0.57], [10.1, 3.25, 2.43], [5.05, 5.06, 7.99], [9.76, 8.41, 4.8]], "Fe": [[6.83, 0.81, 6.54], [1.12, 4.24, 3.1], [8.04, 8.36, 3.74], [4.13, 6.66, 6.84], [6.91, 0.42, 3.9], [1.18, 8.16, 1.36], [3.3, 8.45, 10.39], [4.81, 9.01, 6.5], [4.66, 0.89, 5.48], [2.22, 8.15, 6.75], [9.36, 9.53, 8.82], [3.29, 4.22, 7.42], [0.0, 5.19, 6.41], [5.97, 4.66, 3.47], [7.29, 0.63, 0.97], [3.81, 9.22, 1.99], [2.56, 4.54, 0.65], [1.08, 2.13, 10.29], [9.15, 3.27, 9.09], [3.35, 5.23, 2.89], [2.39, 1.44, 4.45], [6.44, 9.11, 1.87], [0.94, 9.57, 4.86], [1.0, 1.84, 2.06], [5.23, 9.24, 3.98], [0.55, 1.34, 6.2], [0.17, 4.19, 0.71], [5.28, 7.01, 2.57], [10.15, 10.46, 0.93], [2.4, 5.59, 5.23], [9.44, 6.32, 4.3], [0.94, 4.6, 8.89], [1.21, 9.01, 9.33], [2.91, 7.75, 3.9], [8.76, 2.12, 5.2], [7.89, 7.3, 8.97], [9.03, 1.58, 2.92], [9.03, 1.27, 7.61], [4.91, 4.11, 9.75], [7.1, 4.66, 8.31], [8.97, 10.13, 5.68], [4.88, 1.85, 3.29], [5.19, 10.27, 10.54], [9.17, 5.6, 10.12], [6.28, 2.78, 5.13], [4.88, 0.44, 8.06], [2.74, 0.47, 9.53], [7.31, 6.94, 0.89], [7.14, 9.38, 7.78], [3.83, 3.56, 4.9], [5.36, 8.26, 9.0], [8.36, 4.42, 2.16], [0.04, 7.16, 8.33], [8.01, 4.91, 5.73], [2.44, 0.02, 6.97], [5.31, 2.87, 7.44], [3.54, 1.09, 1.39], [5.88, 2.67, 1.14], [3.38, 6.15, 9.26], [6.86, 1.86, 9.17], [8.94, 2.53, 0.75], [8.69, 7.66, 6.45], [9.74, 6.45, 1.83], [5.67, 4.95, 6.07]], "P": [[9.82, 4.06, 4.44], [0.08, 3.14, 7.4], [3.47, 9.1, 8.35], [8.92, 0.9, 9.83], [1.87, 6.02, 7.36], [6.89, 9.17, 5.51], [0.17, 0.86, 4.08], [8.97, 5.68, 7.8], [2.76, 3.32, 9.35], [3.23, 2.08, 6.77], [7.08, 2.64, 3.02], [8.46, 10.04, 2.41], [4.54, 6.13, 4.57], [1.85, 10.27, 0.93], [1.23, 6.45, 3.01], [2.98, 2.95, 2.57], [3.16, 9.75, 4.92], [7.58, 2.96, 7.04], [7.5, 6.31, 3.14]], "Si": [[0.76, 7.2, 5.29], [1.01, 6.36, 10.48], [10.4, 8.93, 2.92], [1.37, 3.49, 5.39], [6.49, 6.91, 7.16], [5.01, 4.97, 1.26], [7.29, 4.1, 10.52], [0.62, 0.65, 8.48], [4.56, 1.88, 9.9], [9.72, 8.0, 10.53], [0.17, 9.25, 6.99], [5.91, 6.19, 9.74], [3.13, 6.85, 1.35], [7.31, 9.17, 10.22]]}}, "density": {"method": "The volume that VASP's r²SCAN gave after the learned potential's quench.", "known_error": "Against 31 measured amorphous metals it was 3% high on average, and its root-mean-square error in a change was 9%.", "g_per_cm3": 6.48}}